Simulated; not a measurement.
{"material": "amorphous SiO₂/largely crystalline HfO₂ with an oxide layer of 50% Gd and 50% Nb", "family": "dipole layers between amorphous silica and largely crystalline hafnia", "design": {"dopant": "Nb", "codopant": "Gd", "share": 50}, "added_cations_1e14_per_cm2": {"Gd": 3.63, "Nb": 3.63}, "method": "Learned potentials made this structure. NEP89 quenched the two films, and PET-MAD relaxed them, and then, with every mass set to 25 u, melted the middle of the stack at 5000 K, held it at 3200 K for 4.5 ps, cooled it to 1400 K in 9 ps and then to 100 K, and relaxed it. r²SCAN in VASP at 420 eV (PAW, Γ point, dipole correction) then relaxed it for up to 12 steps, towards 0.12 eV/Å. Atoms tagged 0 stayed where the potentials put them, and those tagged 2 moved as one body. A threshold shift is the vacuum step of a blank, which is the same stack with a layer of HfO₂, less this stack's. The learned potential is poor for open 4f shells, so it melted Y in place of Gd, and only the DFT relaxation tells the two apart. There Gd is trivalent, with its 4f electrons held in the core, so their levels are left out of the gap. Our DFT code has no PAW file of Eu, Gd or Yb with 4f in the core, so VASP calculated these cells. The undoped ones are our DFT code's.", "check_against_measurements": "This method missed its check: for six elements, differences between mean shifts were 0.32 V off, where 0.25 was allowed and predicting no change gives 0.44. That supports a large change's direction, and not its size. The other quantities are unchecked. Measured with Gd alone, in other stacks: about −0.35 V from a cap of unknown dose, though +0.11 V without the gate's silicon overlayer (Caraveo-Frescas et al., Applied Physics Letters, 2012). No measured shift was compared for Nb.", "limits": "There is no silicon channel, gate metal or fixed charge, and the layer was put at the interface by hand. The potentials have no explicit long-range electrostatics. PET-MAD's energies favour large dipoles more than r²SCAN's do, so it probably exaggerates differences between layers. The slab's free faces can set its gap. The melt's height is fixed by an assumed volume for each oxide, which the added thickness mostly repeats.", "note": "This is one small glass. Its step scatters from glass to glass by 0.6 to 1.2 V, depending on the layer, so only the mean of many is a prediction. A state's shares are of its weight inside VASP's PAW spheres, and another division would give other shares.", "zero_of_the_shifts": "The blank only adds HfO₂ to HfO₂, which should shift nothing, yet its vacuum step lies 0.26 ± 0.05 V from that of the stack with no layer, for an unknown cause. So the zero of these shifts is unsure by about that much, and those from the blank were mostly more negative than the measured ones. This layer's mean shift is negative from the blank and positive from the stack with no layer, so the calculation doesn't show which way it moves a threshold.", "threshold_shift_of_all_cells_V": {"mean": -0.213, "standard_error": 0.074, "cells": 127, "mean_from_the_stack_with_no_layer": 0.05}, "r2SCAN": {"vacuum_step_hafnia_less_silica_eV": 0.65, "slab_gap_eV": 2.737, "highest_filled_state_shares": {"O": 0.95, "Si": 0.0, "Hf": 0.05, "Gd": 0.0, "Nb": 0.0}, "lowest_empty_state_shares": {"O": 0.15, "Si": 0.01, "Hf": 0.02, "Gd": 0.01, "Nb": 0.81}, "threshold_shift_V": -2.078, "largest_force_left_eV_per_angstrom": 0.148, "dopants": {"Gd": {"effective_coordination_number": 5.31, "oxygen_bond_angstrom": 2.283, "share_of_its_oxygens_on_Si": 0.33, "share_of_its_oxygens_on_Hf": 0.61}, "Nb": {"effective_coordination_number": 4.67, "oxygen_bond_angstrom": 1.928, "share_of_its_oxygens_on_Si": 0.32, "share_of_its_oxygens_on_Hf": 0.58}}, "Si_O_Si_bridges": 41, "oxygens_on_one_Si": 13, "O_O_bonds": 0}, "structure_from_the_learned_potentials": {"cell_angstrom": [10.5, 10.5, 30.0], "elements": "O Si Si Si O O O Si O O O Si Si O Si O Si Si Si O Si O O Si O O O Si Si O O O O O Si O O Si O O Si O O O O Si O O Si O O O O Si O Si O O O Si Si O O Si O O O O O O O O O O O O O O O Hf O O O Hf O O O Hf O O Hf O Hf O O O O Hf O O O Hf O O Hf O O Hf Hf Hf O O O Hf O Hf O O O O O Hf Hf Hf Hf O O O Hf Hf O O Hf O O O Hf Hf Hf O Hf O O O Gd O O O Nb Nb O O O O O O O Gd O Nb Gd O O O O Nb Gd O", "tags": "001111000001101110010001101001100011101001111100110101001111100011011110122121111112121212212111211222211221211221212212121221111222122211212221111111111111111111111111", "positions_angstrom": [[3.377, 3.662, 6.11], [4.443, 4.417, 7.094], [7.219, 6.595, 9.252], [3.902, 1.453, 14.268], [4.356, 0.088, 13.386], [2.545, 7.188, 11.781], [4.053, 10.207, 8.559], [3.452, 9.07, 7.556], [10.32, 10.194, 5.924], [0.429, 7.787, 7.207], [9.6, 4.135, 7.422], [5.725, 10.362, 12.519], [3.985, 0.072, 10.125], [0.727, 4.237, 5.466], [6.924, 5.854, 16.61], [2.708, 9.735, 10.731], [1.809, 8.59, 11.412], [1.226, 7.245, 8.555], [0.24, 4.218, 8.54], [2.066, 7.006, 14.51], [5.361, 7.169, 7.038], [0.87, 9.965, 8.379], [9.397, 2.346, 5.433], [9.392, 8.647, 10.303], [0.565, 1.367, 10.266], [4.699, 8.564, 6.652], [8.36, 2.098, 14.415], [9.644, 3.925, 5.835], [10.428, 0.563, 9.054], [1.086, 9.074, 12.744], [9.027, 2.131, 11.778], [4.219, 6.012, 6.971], [7.773, 5.666, 8.066], [6.551, 6.678, 6.046], [2.448, 3.489, 12.39], [3.916, 1.675, 10.092], [10.239, 3.778, 10.011], [0.819, 9.331, 6.878], [3.503, 4.628, 15.786], [2.749, 7.837, 8.394], [1.814, 3.294, 6.313], [8.453, 7.616, 9.54], [3.542, 2.547, 13.09], [2.515, 0.978, 14.932], [5.466, 5.778, 12.748], [1.897, 6.34, 13.08], [6.019, 4.172, 6.701], [0.948, 5.666, 8.652], [7.841, 2.295, 12.907], [7.247, 3.795, 12.596], [9.992, 1.498, 7.8], [9.242, 10.106, 9.64], [1.41, 1.772, 5.903], [4.071, 3.284, 10.065], [2.364, 9.515, 6.428], [7.235, 5.285, 6.556], [0.287, 6.23, 12.696], [2.761, 3.815, 10.827], [0.603, 8.043, 10.079], [10.418, 2.594, 11.135], [6.287, 4.772, 11.736], [4.112, 3.984, 8.619], [5.928, 7.349, 8.566], [10.37, 1.303, 6.219], [6.943, 5.759, 10.597], [0.938, 2.892, 12.341], [1.483, 3.366, 7.911], [6.732, 1.115, 12.59], [5.286, 10.115, 10.965], [4.428, 7.636, 14.929], [5.364, 3.746, 10.893], [8.346, 4.826, 5.44], [8.443, 1.537, 20.806], [3.383, 5.388, 22.75], [10.382, 0.137, 22.746], [8.777, 9.445, 20.553], [6.882, 7.915, 22.559], [6.721, 6.835, 19.424], [1.636, 4.071, 20.663], [10.431, 8.294, 20.41], [4.747, 6.628, 20.88], [1.718, 1.588, 20.866], [6.89, 7.006, 15.422], [10.383, 3.914, 24.135], [10.186, 9.541, 18.417], [8.631, 2.62, 24.507], [8.562, 4.07, 20.698], [1.632, 1.251, 23.029], [5.159, 9.272, 20.77], [5.132, 7.873, 24.515], [3.383, 3.912, 24.132], [10.323, 4.491, 18.991], [5.134, 1.25, 23.029], [1.647, 6.815, 20.86], [9.681, 7.706, 15.123], [5.198, 1.523, 20.943], [3.381, 2.661, 22.546], [8.596, 0.462, 18.945], [5.14, 4.086, 20.695], [1.636, 5.06, 24.566], [3.382, 0.134, 22.743], [8.633, 6.506, 23.046], [1.632, 2.62, 24.5], [0.018, 7.044, 18.786], [3.372, 8.239, 20.323], [8.633, 10.317, 24.563], [10.383, 5.39, 22.754], [7.021, 8.428, 20.504], [10.382, 9.17, 24.142], [0.075, 8.222, 16.938], [5.381, 6.095, 17.277], [5.133, 2.619, 24.501], [10.375, 2.665, 22.548], [1.599, 5.546, 19.263], [5.133, 5.059, 24.565], [3.383, 6.551, 16.49], [10.374, 7.917, 22.56], [8.63, 7.874, 24.521], [2.042, 8.182, 16.732], [6.881, 2.663, 22.547], [6.869, 9.705, 18.869], [8.632, 1.253, 23.032], [6.876, 2.938, 20.406], [5.135, 6.502, 23.043], [6.884, 3.912, 24.134], [0.38, 9.914, 15.772], [1.629, 9.333, 20.447], [3.43, 4.453, 18.927], [5.148, 0.287, 19.324], [3.383, 9.168, 24.138], [6.885, 5.388, 22.751], [1.634, 10.315, 24.56], [10.355, 2.986, 20.459], [5.132, 10.315, 24.561], [1.63, 7.874, 24.513], [8.634, 5.061, 24.567], [8.588, 5.615, 19.277], [3.374, 2.933, 20.441], [6.883, 9.168, 24.141], [1.552, 5.566, 17.132], [1.633, 6.503, 23.043], [6.884, 0.135, 22.746], [3.38, 7.913, 22.558], [8.784, 6.867, 20.882], [10.308, 1.503, 15.67], [6.796, 4.459, 18.901], [8.281, 6.283, 17.386], [2.524, 4.889, 13.133], [5.125, 5.549, 19.343], [5.937, 7.254, 13.885], [0.634, 3.585, 15.062], [6.312, 8.94, 13.078], [6.697, 1.742, 18.709], [8.639, 1.13, 16.989], [5.101, 1.805, 15.251], [3.394, 6.877, 18.701], [10.291, 1.605, 19.076], [2.214, 9.312, 14.738], [7.916, 6.654, 13.142], [1.874, 3.84, 16.32], [6.896, 2.342, 16.308], [7.008, 4.39, 16.007], [1.495, 2.244, 17.191], [3.606, 9.613, 18.787], [3.65, 1.686, 18.91], [9.495, 7.445, 13.324], [1.746, 0.5, 18.879], [9.157, 8.719, 11.863]]}, "structure_after_r2SCAN": {"cell_angstrom": [10.5, 10.5, 30.0], "elements": "O Si Si Si O O O Si O O O Si Si O Si O Si Si Si O Si O O Si O O O Si Si O O O O O Si O O Si O O Si O O O O Si O O Si O O O O Si O Si O O O Si Si O O Si O O O O O O O O O O O O O O O Hf O O O Hf O O O Hf O O Hf O Hf O O O O Hf O O O Hf O O Hf O O Hf Hf Hf O O O Hf O Hf O O O O O Hf Hf Hf Hf O O O Hf Hf O O Hf O O O Hf Hf Hf O Hf O O O Gd O O O Nb Nb O O O O O O O Gd O Nb Gd O O O O Nb Gd O", "tags": "001111000001101110010001101001100011101001111100110101001111100011011110122121111112121212212111211222211221211221212212121221111222122211212221111111111111111111111111", "positions_angstrom": [[3.377, 3.662, 6.11], [4.443, 4.417, 7.094], [7.222, 6.61, 9.245], [3.875, 1.67, 14.222], [4.328, 0.253, 13.403], [2.533, 7.303, 11.765], [4.053, 10.207, 8.559], [3.452, 9.07, 7.556], [10.32, 10.194, 5.924], [0.429, 7.787, 7.207], [9.6, 4.135, 7.422], [5.675, 10.518, 12.504], [3.929, 0.146, 10.105], [0.727, 4.237, 5.466], [6.946, 6.284, 16.609], [2.641, 9.82, 10.692], [1.752, 8.662, 11.362], [1.226, 7.245, 8.555], [0.24, 4.218, 8.54], [2.071, 7.175, 14.477], [5.361, 7.169, 7.038], [0.87, 9.965, 8.379], [9.397, 2.346, 5.433], [9.352, 8.67, 10.274], [0.526, 1.383, 10.278], [4.699, 8.564, 6.652], [8.319, 2.329, 14.348], [9.644, 3.925, 5.835], [10.428, 0.563, 9.054], [0.966, 9.165, 12.647], [8.954, 2.196, 11.726], [4.219, 6.012, 6.971], [7.773, 5.666, 8.066], [6.551, 6.678, 6.046], [2.362, 3.597, 12.345], [3.85, 1.745, 10.056], [10.204, 3.793, 9.992], [0.819, 9.331, 6.878], [3.496, 5.044, 15.785], [2.749, 7.837, 8.394], [1.814, 3.294, 6.313], [8.468, 7.622, 9.475], [3.502, 2.66, 12.962], [2.476, 1.25, 14.886], [5.414, 5.94, 12.753], [1.886, 6.461, 13.078], [6.019, 4.172, 6.701], [0.948, 5.666, 8.652], [7.778, 2.442, 12.849], [7.194, 3.925, 12.528], [9.992, 1.498, 7.8], [9.216, 10.117, 9.585], [1.41, 1.772, 5.903], [3.982, 3.355, 10.084], [2.364, 9.515, 6.428], [7.235, 5.285, 6.556], [0.279, 6.329, 12.68], [2.61, 3.868, 10.753], [0.578, 8.063, 10.05], [10.37, 2.624, 11.129], [6.185, 4.908, 11.752], [4.112, 3.984, 8.619], [5.928, 7.349, 8.566], [10.37, 1.303, 6.219], [6.902, 5.82, 10.59], [0.862, 2.954, 12.357], [1.483, 3.366, 7.911], [6.67, 1.272, 12.546], [5.221, 10.23, 10.966], [4.393, 7.941, 14.862], [5.211, 3.895, 10.951], [8.346, 4.826, 5.44], [8.459, 2.166, 20.77], [3.4, 6.064, 22.697], [10.399, 0.812, 22.694], [8.791, 10.057, 20.492], [6.899, 8.591, 22.507], [6.775, 7.458, 19.325], [1.653, 4.68, 20.638], [10.439, 8.898, 20.374], [4.82, 7.319, 20.848], [1.737, 2.219, 20.809], [6.906, 7.474, 15.445], [10.4, 4.59, 24.082], [10.201, 10.085, 18.338], [8.648, 3.296, 24.454], [8.579, 4.688, 20.67], [1.65, 1.926, 22.976], [5.178, 9.914, 20.74], [5.149, 8.548, 24.462], [3.4, 4.588, 24.079], [10.348, 5.071, 18.977], [5.151, 1.925, 22.976], [1.675, 7.438, 20.819], [9.746, 7.958, 15.115], [5.222, 2.169, 20.892], [3.398, 3.337, 22.493], [8.622, 1.045, 18.928], [5.161, 4.709, 20.675], [1.653, 5.736, 24.513], [3.4, 0.81, 22.691], [8.65, 7.182, 22.994], [1.649, 3.296, 24.447], [0.024, 7.602, 18.772], [3.393, 8.861, 20.294], [8.65, 10.992, 24.51], [10.4, 6.066, 22.701], [7.027, 9.033, 20.452], [10.399, 9.845, 24.089], [0.06, 8.683, 16.92], [5.387, 6.554, 17.231], [5.15, 3.294, 24.448], [10.392, 3.341, 22.495], [1.616, 6.133, 19.262], [5.15, 5.735, 24.512], [3.385, 6.962, 16.485], [10.391, 8.592, 22.508], [8.647, 8.549, 24.469], [2.02, 8.591, 16.64], [6.898, 3.339, 22.494], [6.878, 10.308, 18.838], [8.649, 1.929, 22.979], [6.9, 3.547, 20.373], [5.152, 7.177, 22.99], [6.901, 4.588, 24.082], [0.294, 10.244, 15.618], [1.636, 9.925, 20.39], [3.434, 5.038, 18.907], [5.17, 0.892, 19.305], [3.4, 9.844, 24.086], [6.902, 6.064, 22.699], [1.651, 10.991, 24.507], [10.372, 3.583, 20.42], [5.149, 10.991, 24.508], [1.647, 8.549, 24.461], [8.652, 5.737, 24.514], [8.614, 6.197, 19.276], [3.39, 3.542, 20.4], [6.9, 9.843, 24.088], [1.553, 6.057, 17.134], [1.65, 7.178, 22.99], [6.901, 0.811, 22.694], [3.397, 8.589, 22.505], [8.788, 7.505, 20.842], [10.302, 1.88, 15.559], [6.831, 5.046, 18.873], [8.329, 6.702, 17.34], [2.502, 5.0, 13.068], [5.146, 6.16, 19.325], [5.933, 7.464, 13.876], [0.568, 4.059, 14.983], [6.327, 9.117, 13.007], [6.738, 2.33, 18.675], [8.663, 1.613, 16.947], [5.081, 2.107, 15.153], [3.415, 7.455, 18.666], [10.286, 2.192, 19.047], [2.146, 9.568, 14.616], [7.894, 6.735, 13.216], [1.806, 4.321, 16.279], [6.856, 2.762, 16.27], [6.987, 4.844, 15.932], [1.463, 2.67, 17.085], [3.651, 10.191, 18.758], [3.686, 2.292, 18.869], [9.492, 7.564, 13.34], [1.767, 1.082, 18.818], [9.055, 8.772, 11.813]]}, "run_times": ["melt and quench of 2 cells with the learned potential PET-MAD, 64 runs (168 atoms): 2,176 to 6,065 s each on 4 vCPUs (AMD EPYC, Intel Xeon).", "r²SCAN relaxation in VASP, 128 runs (168 atoms): 936 to 8,833 s each on 16 vCPUs (AMD EPYC, Intel Xeon).", "HSE06 single point in VASP, 4 runs (168 atoms): 1,689 to 2,091 s each on 16 vCPUs (AMD EPYC)."]}